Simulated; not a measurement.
{"material": "amorphous Ge₂₄Te₇₆", "nominal_atomic_percent": {"Ge": 24.0, "Te": 76.0}, "how_its_cells_were_made": "A learned potential (a NEP) cooled 6 melts of about 100 atoms (starting temperature 1200 K) at 0.7 K/ps, under 0.3 GPa, and another, PET-MAD, annealed them. VASP, in r²SCAN+rVV10 without spin, then relaxed each glass's atoms and volume at 0 K. The melts were cooled under a load, which was chosen to bring six trial glasses near their measured densities. So fast a quench leaves more disorder than a real glass has, and the composition may really crystallise or unmix.", "cell": "Number 1 of 6. One cell's values scatter about the glass's.", "atoms_in_the_cell": {"Ge": 24, "Te": 76}, "structure": {"method": "A learned potential's quench, last relaxed in r²SCAN+rVV10 by our DFT code.", "cubic_cell_side_angstrom": 15.193, "positions_angstrom": {"Ge": [[5.02, 12.96, 10.97], [0.81, 12.96, 2.9], [4.61, 13.95, 13.89], [3.45, 8.31, 8.77], [6.55, 14.79, 2.79], [11.85, 4.59, 0.68], [9.71, 6.74, 3.65], [13.09, 7.39, 3.25], [5.13, 6.82, 5.5], [6.85, 1.66, 15.13], [5.81, 9.88, 6.14], [8.14, 15.16, 10.96], [7.19, 2.84, 6.62], [0.67, 6.18, 9.91], [14.64, 9.99, 12.7], [12.76, 14.18, 3.1], [14.93, 13.7, 10.58], [7.48, 5.66, 8.72], [10.82, 9.1, 11.36], [10.96, 8.2, 0.34], [10.3, 1.89, 13.79], [0.18, 13.48, 14.16], [10.36, 1.23, 1.04], [11.65, 15.07, 10.1]], "Te": [[11.37, 3.24, 8.0], [11.03, 7.69, 7.49], [4.21, 5.93, 7.81], [7.05, 2.89, 9.31], [1.92, 11.71, 0.86], [12.17, 2.57, 2.32], [11.96, 0.02, 5.39], [1.11, 11.93, 11.96], [10.47, 14.75, 12.52], [10.75, 13.86, 1.43], [1.37, 3.78, 0.54], [10.42, 11.43, 5.82], [6.65, 6.04, 11.29], [7.06, 8.71, 2.05], [8.0, 2.96, 13.2], [7.64, 12.5, 11.09], [4.39, 2.43, 0.19], [7.49, 7.91, 5.96], [3.76, 8.94, 4.86], [12.77, 12.76, 9.49], [13.71, 6.42, 0.85], [4.64, 3.24, 6.07], [13.79, 11.81, 3.68], [12.25, 3.58, 13.47], [4.74, 6.27, 14.08], [8.17, 2.12, 2.16], [5.06, 4.84, 3.79], [0.02, 13.23, 6.53], [14.95, 0.1, 2.16], [6.71, 12.11, 5.11], [4.57, 11.45, 13.11], [9.53, 5.8, 0.99], [5.5, 10.05, 8.84], [4.47, 1.43, 8.62], [4.46, 1.28, 2.82], [1.11, 4.37, 6.37], [1.38, 14.53, 8.63], [7.55, 0.49, 5.57], [0.05, 8.4, 4.36], [8.77, 9.95, 0.14], [1.16, 8.38, 13.85], [2.69, 6.22, 0.87], [1.26, 3.74, 12.89], [4.91, 12.29, 3.01], [12.95, 10.7, 14.57], [3.98, 3.76, 12.45], [3.52, 12.31, 8.79], [14.7, 0.34, 12.32], [0.98, 3.66, 9.59], [0.02, 9.39, 1.04], [12.02, 5.63, 4.76], [11.14, 9.11, 3.02], [9.58, 15.07, 8.46], [2.69, 7.34, 11.13], [1.13, 1.74, 5.55], [1.69, 6.17, 3.98], [10.39, 6.96, 12.8], [7.85, 8.04, 12.96], [9.64, 4.37, 9.96], [13.16, 2.03, 9.83], [4.52, 0.26, 11.69], [0.05, 7.31, 7.61], [2.5, 12.96, 4.89], [6.93, 14.18, 15.16], [13.64, 6.36, 11.32], [13.57, 2.22, 5.5], [8.91, 4.49, 5.79], [1.34, 9.73, 8.06], [2.51, 14.59, 0.1], [13.4, 9.0, 10.49], [4.87, 8.79, 0.41], [5.56, 14.42, 7.17], [10.66, 11.26, 12.76], [9.25, 8.92, 9.26], [12.51, 9.92, 6.78], [9.28, 12.22, 8.29]]}}, "density": {"method": "The volume that VASP's r²SCAN+rVV10 gave after the learned potential's quench.", "known_error": "It was about 4% under the measured density in 32 chalcogenide glasses and films.", "g_per_cm3": 5.42}, "thermal_conductivity": {"method": "Calculated by the harmonic theory of Allen and Feldman, in r²SCAN+rVV10 without spin, by our plane-wave PAW DFT code. That relaxed the cell's atoms again at its volume, to 0.003 eV/Å, and found its force constants by perturbation theory, at 300 eV and Γ. They were interpolated to 4×4×4 wavevectors. The long-ranged forces of the Born charges are left out in this cell, where the filled and empty levels at that k-point, which may be a defect's, lie within 0.5 eV, and the levels there are smeared by 0.05 eV. A mode's diffusivity sums its couplings to the others by the heat flux, and we gave that sum's delta function a Gaussian's standard deviation of 0.27 meV, which is four spacings of the lower half of the modes. The modes have Bose–Einstein statistics, and the structure is frozen at every temperature. Anharmonicity, the long free paths of sound waves, any electrons' heat and a film's interfaces are left out.", "known_error": "It usually reads low, and it failed its check on changes. For about 35 chalcogenide glasses and films at room temperature, it gave a median of about 0.75 of the measured value, and 0.6 to 1.15 for eight in ten. Most bulk selenides read about 0.7, as did Ge₂Sb₂Te₅, the best-measured film, while one laboratory's films and two Te-rich glasses mostly read high. It followed the changes among bulk Ge–Ga–Se glasses, but among like tellurides it did worse than assuming none. Other temperatures are unchecked, and many such glasses soften or crystallise below 600 K.", "cautions": ["Some of these results are doubtful; see the notes after them."], "at_300_k_w_per_m_k": 0.127, "along_x_y_and_z_at_300_k_w_per_m_k": [0.122, 0.128, 0.131], "by_temperature_w_per_m_k": {"100 K": 0.121, "150 K": 0.125, "200 K": 0.126, "250 K": 0.127, "300 K": 0.127, "400 K": 0.128, "500 K": 0.128, "600 K": 0.128}, "notes_on_the_results": {"cautions": ["In this cell, some interpolated modes away from Γ are imaginary, and are left out."]}}, "run_times": ["r²SCAN+rVV10 relaxation, perturbation theory and Allen–Feldman sums in our DFT code (100 atoms): 3,199 s on 16 vCPUs (AMD EPYC)."]}